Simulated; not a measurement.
{"formula": "CsMgVO4", "space_group": "P2_1/m", "property": "Bader charges", "method": {"name": "r²SCAN, with Bader's analysis of the density", "program": "our DFT code", "known_error": "In our tests on over 100 crystals, our DFT code's and VASP's mean charges of an element differed by 0.01 e in the median, and by about 0.3 e at most, in perchlorates, where our DFT code's match a calculation with all the electrons."}, "notes": ["Sites are numbered by element in the order of the structure's list, and are given only where an element's atoms differ by 0.05 e or more.", "A Bader charge is not an oxidation state: in a salt it's usually smaller, and in an alloy it also counts how the atoms share the space.", "Our own script averages the atoms' charges, and gives any maximum of the density on a bond between two like atoms of a non-metal or metalloid to those atoms.", "The remaining notes are on the crystal's structure and ground state.", "In a chromate or an alkali metal's vanadate, the gap in r²SCAN can be too wide, as four were by 15 to 23% in our tests."], "values": {"mean_charges_e": {"Cs": 0.9, "Mg": 1.76, "V": 2.25, "O": -1.23}, "charges_of_unlike_sites_e": {"O1": -1.06, "O2": -1.23, "O3": -1.31}, "mean_basin_volumes_Å3": {"Cs": 39.3, "Mg": 5.0, "V": 7.7, "O": 19.9}}, "structure": {"cell": {"a": 5.307, "b": 5.515, "c": 9.74, "beta": 86.72}, "sites": [["Cs", "2e", 0.2089, 0.25, 0.1648], ["Mg", "2e", 0.8715, 0.25, 0.5243], ["V", "2e", 0.2789, 0.25, 0.695], ["O", "2e", 0.199, 0.25, 0.862], ["O", "2e", 0.5987, 0.25, 0.666], ["O", "4f", 0.1319, 0.0109, 0.6147]], "relaxed_in": "r²SCAN", "starting_structure": "a calculated one from the Alexandria database"}, "ground_state": {"method": "r²SCAN", "program": "our DFT code", "energy_above_hull_meV_per_atom": 35, "magnetic_order": "none"}, "notes_on_the_results": {"notes": ["The basins leave out 8% of the cell, where the density is under 0.001 electrons per bohr³.", "The remaining notes are on the crystal's structure and ground state.", "The crystal lies 35 meV per atom above another structure of this formula, one from our own calculations in space group P6_3."]}, "run_times": {"this_property": ["Our DFT code, r²SCAN single point with Bader charges (14 atoms, 144 k-points): 37 s on 4 vCPUs (Intel Xeon)."]}}